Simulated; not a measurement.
{"material": "amorphous SiO₂/largely crystalline HfO₂ with an oxide layer of 50% Nb and 50% Tl", "family": "dipole layers between amorphous silica and largely crystalline hafnia", "design": {"dopant": "Nb", "codopant": "Tl", "share": 50}, "added_cations_1e14_per_cm2": {"Nb": 3.63, "Tl": 3.63}, "method": "Learned potentials made this structure. NEP89 quenched the two films, and PET-MAD relaxed them, and then, with every mass set to 25 u, melted the middle of the stack at 5000 K, held it at 3200 K for 4.5 ps, cooled it to 1400 K in 9 ps and then to 100 K, and relaxed it. r²SCAN at 500 eV (PAW, Γ point, dipole correction) then relaxed it for up to 12 steps, towards 0.12 eV/Å. Atoms tagged 0 stayed where the potentials put them, and those tagged 2 moved as one body. The undoped stacks' and crystalline oxides' values were calculated beforehand in the DFT code, with the same PAW files. A threshold shift is the vacuum step of a blank, which is the same stack with a layer of HfO₂, less this stack's.", "check_against_measurements": "This method missed its check: for six elements, differences between mean shifts were 0.32 V off, where 0.25 was allowed and predicting no change gives 0.44. That supports a large change's direction, and not its size. The other quantities are unchecked. No measured shift was compared for Nb. No measured shift was compared for Tl.", "limits": "There is no silicon channel, gate metal or fixed charge, and the layer was put at the interface by hand. The potentials have no explicit long-range electrostatics. PET-MAD's energies favour large dipoles more than r²SCAN's do, so it probably exaggerates differences between layers. The slab's free faces can set its gap. The melt's height is fixed by an assumed volume for each oxide, which the added thickness mostly repeats.", "note": "This is one small glass. Its step scatters from glass to glass by 0.6 to 1.2 V, depending on the layer, so only the mean of many is a prediction. A state's shares are as the DFT code divides it among the atoms, and another division would give other shares.", "zero_of_the_shifts": "The blank only adds HfO₂ to HfO₂, which should shift nothing, yet its vacuum step lies 0.26 ± 0.05 V from that of the stack with no layer, for an unknown cause. So the zero of these shifts is unsure by about that much, and those from the blank were mostly more negative than the measured ones.", "threshold_shift_of_all_cells_V": {"mean": -0.577, "standard_error": 0.077, "cells": 125, "mean_from_the_stack_with_no_layer": -0.313}, "r2SCAN": {"vacuum_step_hafnia_less_silica_eV": -0.742, "slab_gap_eV": 3.011, "highest_filled_state_shares": {"O": 0.93, "Si": 0.0, "Hf": 0.04, "Nb": 0.0, "Tl": 0.03}, "lowest_empty_state_shares": {"O": 0.32, "Si": 0.02, "Hf": 0.01, "Nb": 0.64, "Tl": 0.02}, "threshold_shift_V": -1.186, "largest_force_left_eV_per_angstrom": 0.637, "dopants": {"Nb": {"effective_coordination_number": 5.31, "oxygen_bond_angstrom": 1.958, "share_of_its_oxygens_on_Si": 0.33, "share_of_its_oxygens_on_Hf": 0.44}, "Tl": {"effective_coordination_number": 3.87, "oxygen_bond_angstrom": 2.67, "share_of_its_oxygens_on_Si": 0.2, "share_of_its_oxygens_on_Hf": 0.53}}, "Si_O_Si_bridges": 45, "oxygens_on_one_Si": 6, "O_O_bonds": 0}, "structure_from_the_learned_potentials": {"cell_angstrom": [10.5, 10.5, 29.0], "elements": "O O O O Si O O Si Si Si O O Si O O O O Si Si O O O O O Si Si O Si O O O O O Si Si Si O Si Si Si Si O O O O O O Si O O O O O O O O O O Si Si Si O O Si O O Si O O O Si O O O O O Hf O O Hf O O O O Hf O O O O O O O Hf O Hf O Hf O O Hf O O Hf Hf Hf Hf O Hf Hf O O Hf O O Hf O O O O O O Hf Hf O Hf O O O O O Hf Hf Hf O O Hf O Hf O O Hf O O O O Nb O O Nb Nb O Tl O O Tl O Tl O O O O Nb O Tl", "tags": "10110100000110001001000101100101011111111000110110010101111011101001000121111222212212211111221112221112111221121212212121112112121222221221122211111111111111111111", "positions_angstrom": [[4.962, 7.651, 10.864], [8.428, 9.501, 7.21], [1.157, 2.579, 9.478], [0.884, 6.439, 12.809], [6.46, 1.243, 5.734], [7.316, 6.776, 11.598], [7.334, 5.438, 5.451], [0.918, 10.482, 6.248], [5.293, 10.36, 7.979], [8.407, 6.592, 5.909], [3.147, 2.494, 5.817], [9.1, 5.03, 12.418], [6.562, 7.993, 10.873], [2.041, 4.934, 5.787], [6.105, 4.55, 7.701], [6.341, 0.931, 7.326], [5.226, 10.458, 9.584], [0.314, 2.493, 8.061], [7.405, 8.448, 7.906], [1.978, 9.918, 9.933], [0.814, 1.424, 6.97], [8.409, 8.034, 5.079], [5.873, 8.886, 7.517], [4.776, 5.68, 9.278], [0.693, 5.272, 6.655], [6.255, 0.296, 10.821], [5.709, 1.299, 11.899], [3.574, 0.929, 5.862], [9.287, 2.164, 8.454], [5.032, 3.304, 10.154], [3.861, 0.274, 7.338], [3.503, 10.165, 12.164], [2.281, 0.068, 5.35], [0.677, 9.46, 9.058], [0.618, 7.979, 13.388], [0.131, 5.257, 11.932], [7.425, 6.146, 14.124], [1.081, 6.596, 9.447], [9.05, 1.226, 9.757], [7.561, 5.541, 12.612], [2.018, 10.199, 11.532], [7.872, 6.982, 7.401], [10.147, 10.115, 5.3], [5.003, 0.852, 5.064], [6.66, 9.42, 11.624], [0.275, 7.984, 9.521], [0.218, 3.897, 7.32], [4.998, 3.837, 11.785], [1.523, 1.247, 11.783], [9.927, 5.966, 5.884], [1.153, 6.205, 7.882], [4.1, 5.236, 11.726], [7.592, 0.254, 5.074], [1.058, 9.118, 12.291], [3.555, 4.084, 7.828], [7.542, 0.879, 10.027], [2.537, 6.77, 10.15], [6.498, 4.331, 12.289], [0.719, 2.463, 11.067], [6.264, 4.364, 6.069], [4.058, 6.346, 10.519], [9.962, 10.413, 9.517], [0.188, 5.589, 10.344], [4.898, 4.13, 8.741], [9.644, 2.027, 11.056], [6.743, 2.852, 5.619], [3.355, 4.049, 6.202], [0.884, 3.792, 11.993], [0.94, 9.397, 7.452], [4.732, 4.597, 5.514], [8.635, 9.6, 5.601], [7.372, 8.289, 9.501], [4.6, 9.569, 22.121], [0.968, 8.599, 17.747], [7.794, 0.74, 16.793], [5.688, 2.773, 18.285], [9.748, 4.32, 18.781], [7.369, 0.823, 23.88], [2.071, 9.567, 21.914], [0.829, 2.569, 23.503], [7.368, 7.825, 23.892], [9.201, 7.514, 16.428], [7.368, 4.318, 23.887], [4.925, 4.323, 23.929], [4.508, 0.979, 18.476], [4.925, 7.817, 23.932], [4.604, 2.571, 22.116], [5.966, 7.872, 19.861], [8.456, 0.92, 20.135], [8.458, 4.274, 20.341], [3.192, 4.336, 20.316], [3.534, 8.332, 16.577], [6.074, 2.57, 23.509], [9.847, 9.569, 22.124], [4.463, 4.363, 18.782], [2.931, 0.746, 14.667], [7.081, 2.587, 19.835], [4.927, 0.822, 23.932], [7.32, 6.078, 21.931], [6.072, 9.569, 23.512], [0.482, 0.361, 16.557], [0.665, 7.826, 20.049], [9.55, 0.962, 18.166], [0.824, 6.07, 23.505], [1.752, 2.458, 19.764], [1.845, 9.546, 19.753], [0.716, 4.257, 20.164], [3.486, 7.82, 22.4], [6.068, 6.07, 23.512], [0.426, 5.916, 18.273], [8.786, 9.499, 18.441], [8.733, 7.821, 22.414], [3.168, 2.673, 18.314], [7.318, 9.571, 21.927], [7.03, 6.108, 19.833], [4.603, 6.072, 22.112], [10.181, 4.323, 23.934], [2.87, 10.247, 18.042], [2.122, 7.823, 23.878], [5.946, 0.813, 19.935], [9.849, 6.073, 22.119], [1.805, 6.066, 19.779], [7.175, 9.582, 19.759], [3.155, 0.821, 20.275], [3.489, 4.321, 22.397], [6.386, 8.148, 15.945], [5.742, 9.58, 18.062], [2.075, 2.572, 21.914], [3.271, 7.94, 19.986], [2.122, 4.317, 23.872], [4.519, 7.672, 18.305], [3.491, 0.82, 22.398], [8.737, 4.322, 22.412], [10.182, 0.821, 23.932], [9.851, 2.573, 22.12], [0.827, 9.567, 23.504], [0.6, 0.636, 19.598], [8.739, 0.821, 22.409], [2.122, 0.818, 23.868], [5.922, 4.376, 20.195], [9.691, 7.613, 18.52], [2.073, 6.076, 21.919], [10.18, 7.818, 23.936], [7.324, 2.576, 21.926], [3.194, 5.972, 18.298], [6.39, 10.164, 16.138], [8.42, 5.939, 18.398], [7.929, 9.67, 14.824], [1.875, 9.454, 16.413], [4.265, 0.962, 13.38], [5.051, 0.975, 16.536], [4.292, 7.315, 14.417], [5.659, 5.98, 18.182], [0.373, 2.683, 18.172], [1.81, 2.686, 15.844], [4.237, 2.93, 12.929], [6.919, 3.092, 16.098], [8.404, 2.771, 18.243], [1.414, 8.425, 14.764], [5.574, 0.056, 14.323], [8.449, 7.762, 20.26], [8.123, 7.794, 15.027], [9.534, 8.034, 13.649], [9.538, 0.714, 14.017]]}, "structure_after_r2SCAN": {"cell_angstrom": [10.5, 10.5, 29.0], "elements": "O O O O Si O O Si Si Si O O Si O O O O Si Si O O O O O Si Si O Si O O O O O Si Si Si O Si Si Si Si O O O O O O Si O O O O O O O O O O Si Si Si O O Si O O Si O O O Si O O O O O Hf O O Hf O O O O Hf O O O O O O O Hf O Hf O Hf O O Hf O O Hf Hf Hf Hf O Hf Hf O O Hf O O Hf O O O O O O Hf Hf O Hf O O O O O Hf Hf Hf O O Hf O Hf O O Hf O O O O Nb O O Nb Nb O Tl O O Tl O Tl O O O O Nb O Tl", "tags": "10110100000110001001000101100101011111111000110110010101111011101001000121111222212212211111221112221112111221121212212121112112121222221221122211111111111111111111", "positions_angstrom": [[4.928, 7.658, 10.808], [8.428, 9.501, 7.21], [1.174, 2.611, 9.454], [0.869, 6.458, 12.687], [6.46, 1.243, 5.734], [7.27, 6.68, 11.423], [7.334, 5.438, 5.451], [0.918, 10.482, 6.248], [5.293, 10.36, 7.979], [8.407, 6.592, 5.909], [3.147, 2.494, 5.817], [9.081, 5.009, 12.367], [6.537, 7.963, 10.812], [2.041, 4.934, 5.787], [6.105, 4.55, 7.701], [6.341, 0.931, 7.326], [5.242, 10.476, 9.588], [0.314, 2.493, 8.061], [7.405, 8.448, 7.906], [2.015, 10.013, 9.823], [0.814, 1.424, 6.97], [8.409, 8.034, 5.079], [5.873, 8.886, 7.517], [4.774, 5.677, 9.268], [0.693, 5.272, 6.655], [6.272, 0.257, 10.837], [5.762, 1.247, 11.968], [3.574, 0.929, 5.862], [9.287, 2.164, 8.454], [5.035, 3.291, 10.144], [3.861, 0.274, 7.338], [3.524, 10.267, 12.054], [2.281, 0.068, 5.35], [0.685, 9.48, 9.05], [0.541, 8.029, 13.134], [0.1, 5.269, 11.86], [7.384, 6.236, 13.976], [1.057, 6.601, 9.434], [9.052, 1.231, 9.756], [7.544, 5.533, 12.52], [2.043, 10.274, 11.426], [7.872, 6.982, 7.401], [10.147, 10.115, 5.3], [5.003, 0.852, 5.064], [6.647, 9.361, 11.604], [0.292, 8.007, 9.524], [0.218, 3.897, 7.32], [4.99, 3.835, 11.763], [1.522, 1.292, 11.737], [9.927, 5.966, 5.884], [1.153, 6.205, 7.882], [4.095, 5.226, 11.7], [7.592, 0.254, 5.074], [1.09, 9.133, 12.06], [3.555, 4.084, 7.828], [7.554, 0.872, 10.074], [2.51, 6.734, 10.147], [6.497, 4.297, 12.259], [0.718, 2.498, 11.029], [6.264, 4.364, 6.069], [4.034, 6.336, 10.497], [9.963, 10.42, 9.519], [0.121, 5.58, 10.268], [4.898, 4.13, 8.741], [9.646, 2.076, 11.021], [6.743, 2.852, 5.619], [3.355, 4.049, 6.202], [0.891, 3.83, 11.945], [0.94, 9.397, 7.452], [4.732, 4.597, 5.514], [8.635, 9.6, 5.601], [7.39, 8.322, 9.489], [4.72, 9.956, 21.478], [1.049, 9.145, 17.367], [7.865, 1.108, 16.143], [5.811, 3.125, 17.608], [9.893, 4.718, 18.154], [7.489, 1.21, 23.238], [2.191, 9.954, 21.272], [0.949, 2.956, 22.86], [7.488, 8.212, 23.25], [9.432, 7.882, 15.915], [7.488, 4.705, 23.244], [5.045, 4.71, 23.286], [4.607, 1.395, 17.796], [5.045, 8.204, 23.289], [4.724, 2.958, 21.473], [6.112, 8.241, 19.153], [8.561, 1.289, 19.543], [8.58, 4.663, 19.698], [3.316, 4.707, 19.669], [3.568, 8.687, 16.031], [6.194, 2.957, 22.867], [9.967, 9.956, 21.481], [4.601, 4.724, 18.146], [2.753, 0.604, 14.492], [7.208, 2.96, 19.193], [5.047, 1.209, 23.289], [7.44, 6.465, 21.289], [6.192, 9.956, 22.87], [0.434, 0.722, 16.001], [0.798, 8.176, 19.543], [9.685, 1.321, 17.573], [0.943, 6.457, 22.863], [1.886, 2.861, 19.122], [1.972, 9.925, 19.096], [0.841, 4.651, 19.534], [3.606, 8.206, 21.758], [6.188, 6.457, 22.87], [0.58, 6.336, 17.667], [8.821, 9.882, 17.834], [8.853, 8.208, 21.771], [3.28, 3.083, 17.63], [7.438, 9.958, 21.285], [7.175, 6.458, 19.188], [4.722, 6.458, 21.47], [10.301, 4.71, 23.291], [2.954, 10.725, 17.357], [2.242, 8.21, 23.236], [6.048, 1.222, 19.291], [9.969, 6.46, 21.477], [1.958, 6.468, 19.143], [7.265, 9.985, 19.165], [3.315, 1.231, 19.596], [3.608, 4.708, 21.755], [6.52, 8.346, 15.808], [5.745, 10.077, 17.476], [2.195, 2.959, 21.272], [3.409, 8.337, 19.299], [2.242, 4.704, 23.229], [4.709, 7.986, 17.624], [3.61, 1.207, 21.755], [8.856, 4.709, 21.77], [10.302, 1.208, 23.289], [9.971, 2.96, 21.477], [0.947, 9.954, 22.862], [0.73, 1.055, 19.008], [8.859, 1.208, 21.767], [2.242, 1.204, 23.226], [6.045, 4.722, 19.559], [9.856, 8.039, 17.999], [2.192, 6.463, 21.276], [10.3, 8.205, 23.294], [7.444, 2.962, 21.283], [3.36, 6.34, 17.655], [6.5, 10.406, 15.638], [8.578, 6.334, 17.785], [7.9, 9.809, 14.347], [1.98, 9.828, 15.816], [4.324, 0.924, 13.382], [5.155, 1.373, 15.644], [4.338, 7.667, 13.922], [5.829, 6.276, 17.54], [0.523, 3.087, 17.527], [1.851, 3.065, 15.308], [4.249, 2.901, 12.886], [7.022, 3.436, 15.445], [8.55, 3.132, 17.627], [1.294, 8.515, 14.496], [5.398, -0.43, 13.997], [8.56, 8.152, 19.656], [8.137, 7.956, 14.697], [9.434, 8.06, 13.194], [9.548, 1.038, 13.84]]}, "run_times": ["melt and quench of 2 cells with the learned potential PET-MAD, 64 runs (164 atoms): 2,164 to 11,485 s each on 4 vCPUs (AMD EPYC, Intel Xeon).", "r²SCAN relaxation, 126 runs (164 atoms): 118 to 1,470 s each on 16 vCPUs (AMD EPYC, Intel Xeon).", "HSE06 single point, 4 runs (164 atoms): 446 to 1,003 s each on 16 vCPUs (AMD EPYC, Intel Xeon)."]}